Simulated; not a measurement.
{"formula": "Tl2PaSn2S6", "space_group": "C2/m", "property": "optical response and colour of a metal", "method": {"name": "r²SCAN+rVV10", "program": "dft", "known_error": "In our tests on 21 metals, its reflectance near 633 nm missed the measured one by 4 percentage points in the median, but by 19 to 28 in copper, TiN and AuAl₂, and in an earlier test by 38 in VN."}, "notes": ["The spectrum is that of independent particles, without local fields or spin–orbit coupling. The free electrons' damping isn't calculated, but taken as 0.1 eV. The transitions between bands are smeared by 0.1 eV, and their lifetimes, which would smooth peaks and dips, are left out.", "A reflectance is a flat surface's at normal incidence, and the colour is that of its mirror reflection in daylight. They and ε are means over polarisations. The film is free-standing and has that mean ε, and the sunlight is AM1.5G. The sphere is far smaller than the wavelength, and a value for a range is a mean over photon energy. The dip is the lowest clear local minimum from 390 to 750 nm, and its place is only rough.", "Correlation, which makes the electrons of a narrow f band heavier, is left out, so the real plasma energies are probably lower. r²SCAN+rVV10 misplaces the f levels of Pa, so the transitions from or to them are unreliable.", "The lowest plasmon is taken as the first energy at which ε₁ rises through zero with an ε₂ under 2, or under 5 if that zero is sharp. The strongest peak of energy loss can lie far higher.", "The remaining notes are on the crystal's structure and ground state.", "Few compounds of Pa have been made, so a missing competing phase is likelier than usual."], "values": {"unscreened_plasma_energy_of_free_electrons_eV": 1.8, "least_unscreened_plasma_energy_over_polarisations_eV": 0.78, "polarisation_of_plasmon_and_onset": "in the direction in which the crystal conducts best", "lowest_plasmon_eV": 0.88, "interband_onset_eV": null, "width_of_clear_window_above_plasmon_eV": 0.37, "reflectance_percent": {"450 nm": 34, "550 nm": 25, "633 nm": 29, "650 nm": 29}, "permittivity_at_633_nm": {"ε1": 8.9, "ε2": 4.7}, "dip_in_reflectance": {"wavelength_nm": 540, "reflectance_percent": 25}, "interband_ε2": {"0.5 eV": 4.1, "0.75 eV": 0.42, "1 eV": 0.19, "1.25 eV": 0.98, "1.5 eV": 2.1, "2 eV": 4.6, "3 eV": 10, "5 eV": 13}, "colour_CIELAB": {"L*": 59, "a*": 7, "b*": -10, "C*": 12}, "sunlight_absorbed_by_an_opaque_piece_percent": 71, "daylight_through_a_10_nm_film_percent": 63, "width_of_hyperbolic_range_eV": 0.5, "absorption_of_a_small_sphere_in_water_um2_per_um3": {"400 to 700 nm": 5.2, "700 to 1350 nm": 1.7}, "mean_interband_ε2_from_800_to_2500_nm": 1.0}, "structure": {"cell": {"a": 6.996, "b": 11.984, "c": 7.711, "beta": 107.8}, "sites": [["Tl", "4g", 0, 0.1707, 0], ["Pa", "2c", 0, 0, 0.5], ["Sn", "4h", 0, 0.3324, 0.5], ["S", "4i", 0.2462, 0, 0.2975], ["S", "8j", 0.2259, 0.1607, 0.6969]], "relaxed_in": "r²SCAN+rVV10", "starting_structure": "a calculated one from the Alexandria database"}, "ground_state": {"method": "r²SCAN+rVV10", "program": "dft", "energy_above_hull_meV_per_atom": 51, "magnetic_order": "none"}, "notes_on_the_results": {"notes": ["The free electrons' plasma energy is 1.80 eV (2.4 along b, 1.9 at 8° from a and 0.8 nearly perpendicular to the ab plane). The plasmon is given for light polarised in the direction in which the crystal conducts best. With the transitions between bands, the lowest plasmon lies at 0.88 eV, where that polarisation's ε₁ rises through zero and ε₂, with the free electrons' part, is 0.99.", "Up to 8 eV, the mean ε₂ of the transitions between bands has local peaks of 4.6 at 1.9 eV, 11 at 3.2 eV and 13 at 5.0 eV. For light polarised in the direction in which the crystal conducts best, the ε₂ of the transitions between bands is already over 1 at 0.3 eV, the lowest energy that is looked at, so no onset is given. But it falls under 1 higher up. Counting only energies below 5 eV, it stays there longest from 0.72 eV, and that stretch ends at 1.25 eV. It stays under 1 from the plasmon up to 1.25 eV, which is a clear window of 0.37 eV.", "At 633 nm, depending on the polarisation, the reflectance runs from 27 to 30%, a contrast of 4 points by the unrounded values.", "Between 0.5 and 5 eV, a small sphere of it in water absorbs with its most prominent peak at 0.78 eV, where its cross-section for each volume is 18 μm² per μm³ and ε is −3.5 + 1.7i for the polarisation that absorbs most. By 5 eV that cross-section has risen further, to 36. The sphere's plasmon needs ε₁ near −3.5 and a small ε₂.", "From 0.34 eV to 0.84 eV the crystal is hyperbolic: ε₁ is negative for one polarisation and positive for another, and in both larger in size than ε₂. The loss matters least at 0.68 eV, where ε is −8.3 + 3.2i along b and 7.1 + 0.38i nearly perpendicular to the ab plane. Its lower end is set by the positive ε₁, and just beyond it ε is 3.3 + 3.4i nearly perpendicular to the ab plane. Its upper end is set by the negative ε₁, and just beyond it ε is −0.95 + 1.1i along b.", "The remaining notes are on the crystal's structure and ground state.", "The ground state's Fermi level lies about 0.2 eV below a gap of about 0.9 eV, with 1 hole between them for every 11 atoms."]}, "run_times": {"this_property": ["r²SCAN+rVV10 single point with independent-particle optics (11 atoms, 192 k-points, 148 bands, k·p interpolation between the k-points): 64 s on 16 vCPUs (Intel Xeon)."]}}